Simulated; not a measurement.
{"title": "Selective deposition: binding and first reactions of pyrrole on amorphous Si₃N₄ with 4.3 NH₂ and 4.3 NH per nm²", "notation": "A star marks what is bound to the surface.", "series": [{"series": "Selective deposition: pyrrole on each surface", "what_changes": "the surface"}, {"series": "Selective deposition: each inhibitor on amorphous Si₃N₄ with 4.3 NH₂ and 4.3 NH per nm²", "what_changes": "the inhibitor"}], "method": {"slab": "The slab was cut from a glass that learned NEP potentials quenched from the melt, and that r²SCAN+rVV10 relaxed to zero stress. Its lower part is held, and the cut bonds there are capped with H. The learned PET-MAD-S 1.6 annealed both the glass and the slab's top, and r²SCAN+rVV10 then chose among several forms. For this record DFT relaxed all but the 39 held atoms of the slab's 105 (Si₃₁N₄₆H₂₈), in a periodic cell of 10.73 by 10.87 Å at 87° (1.16 nm²) that is 27.5 Å high.", "dft": "Plane-wave PAW DFT, with a cutoff of 510 eV (around which the plane waves fade out), the Γ point alone, Gaussian smearing of 0.01 eV and a dipole correction. Each gas is one molecule in a box, at the same cutoff. Structures were converged on r²SCAN+rVV10's own forces, to 0.03 eV/Å unless a doubt says otherwise, by our optimiser, in which a learned potential only chooses the next point. Each energy is then a single point with a search for lower electronic states, magnetic ones included. The values in HSE06-D3(BJ), optB88-vdW, rev-vdW-DF2 and ωB97M-V are such single points on r²SCAN+rVV10's structures, and not those methods' own minima or saddles.", "search_for_poses": "Poses of the whole molecule were proposed by the learned potential PET-MAD-S 1.6.0 and another learned potential, from 240 starts and by brief heating. DFT relaxed 7 of the lowest. The bound state is the lowest that stayed whole, of those and of the reactions' own starts, and a lower one may exist.", "search_for_reactions": "The sorts of reaction were chosen by rule, from the molecule's groups and the face's sites. Each was searched with the potential PET-MAD (PET-MAD-S 1.6, learned from r²SCAN without spin), with D3(BJ) added, from many docked starts at a few sites of each kind and from the lowest poses, by climbing from half-made bonds and by driving them. A second search with a learned potential proposed further paths. DFT followed the likeliest paths of the likeliest sorts, going by their tops and by how firmly their products are held. A product is its own path's, and a lower one may lie at another site. A saddle has a negative curvature in DFT, and was followed down on both sides. No barrier was searched for between the gas, the bound state and a path's own start. A lower path, or another reaction altogether, may exist.", "warnings": "The optimiser's points go through the program's interface for dynamics, which can warn of a trajectory's energy whenever the search jumps to an unrelated structure. A real change of electronic state at a given structure shows against its single point, and is then listed as a doubt.", "states": "All of these are r²SCAN+rVV10's, unless a key names another method. An atom's number is its place in the cell, and a bonded neighbour is any atom within about 1.3 times the sum of the covalent radii, which at a saddle can be a mere contact. Energies count from the surface before the step, with any arriving gas far away. An imaginary wavenumber is from DFT's curvature along a direction that the optimiser's model gave, so its size is a lower limit. A slab's gap and edges are those of the whole thin slab at its k-points, surface states and underside included, so they aren't the material's own. Where a molecule has no bound empty level, its LUMO is a state of its box. The dipole is the whole cell's, and is positive where its positive end is on top. Positions are those of the molecule and the atoms that hold it, with the vacuum along +z."}, "known_errors": ["This method's transition states missed our check against measurements: r²SCAN+rVV10 put 18 of 19, mostly of small molecules on silicon and metals, lower against the gas than experiments do, and was off by 0.38 eV on average (76% of their mean size, or 3.7 decades in a rate at 250 °C), and rev-vdW-DF2 by 0.30 eV (59%). A second check judged r²SCAN+rVV10's mean errors by pass marks that we fixed beforehand. Its measurements are mostly of small molecules, and its desorptions mostly of weakly bound ones, near 200 K. The 55 free-energy barriers to desorption from metals were 22% off, mostly too high, which passes, but is no better than guessing one value for all (rev-vdW-DF2 was 30% off, mostly too low, and misses). Without Au and Ag r²SCAN+rVV10's error is 32%, which would miss. The 31 on bare oxides and graphite were 18% off, which passes (rev-vdW-DF2 was 29% off, and misses). The 20 prefactors of desorption were 1.5 decades off, mostly too high, which only just passes, but is no better than guessing one value for all. The 16 free-energy barriers to a first reaction on metals were 26% off, mostly too low, which misses (rev-vdW-DF2 was 26% off, mostly too low, and misses). The 14 free-energy barriers to a layer's decomposition on metals were 51% off, mostly too high, which misses, and is no better than guessing one value for all (rev-vdW-DF2 was 50% off, and misses). The worst was four times too high, in a perfect layer that left its fragments no free site, and 3 more layers gave no value. The 10 chances that a precursor reacts at a collision were 4.2 decades off, too high in 8, which misses, and is no better than guessing one value for all (rev-vdW-DF2 was 4.0 decades off, too high in 8, and misses). About half of those references are our estimates from the dose that saturates a face, whereas the calculation is for its best site. The 12 chances that H₂ or CH₄ reacts at a collision with a metal were 1.6 decades off, too high in 12, which passes (rev-vdW-DF2 was 1.0 decades off, too high in 10, and passes). The 43 full layers' densities were 27% off, which misses. On metals the outcome was right for 42 of 43 molecules that react on heating, and 18 of 27 that leave whole, which misses. Another 5 of its slowest cases hadn't ended. No rate was checked for a precursor of Mo, Ru or Hf, on a native oxide, or for any precursor on a layer.", "In r²SCAN+rVV10, 39 bound states moved by 0.02 eV on average (1% of the binding), and by 0.2 eV at most. The tops of 34 fastest reactions moved by 0.11 eV (11% of the barrier): four were lower by 0.1 to 0.5 eV, and three were higher, the worst by 0.8 and 1.2 eV. Once a slower reaction's top fell by 0.5 eV, which made it the fastest. Both searches share their potentials and their rules for sites, so they can miss the same path.", "Outside the rates, energies are electronic ones, extrapolated to no smearing, with no zero-point, thermal or entropy terms and no spin–orbit coupling. They hold for this slab and coverage, and the slab's size wasn't varied for this case.", "The face is one ideal slab, without steps, defects or impurities other than any that its description names, and it carries one such molecule in each cell.", "These are calculated steps on ideal slabs, and no forecast of whether or where a film grows, even where the methods agree. A rule that we built on such steps called 22 of 50 published cases of selective deposition rightly (44%), where always saying “no selectivity” gets 25.", "The Si₃N₄ slab isn't in its lowest form. The values here count from the slab as it was prepared, unless they say otherwise."], "doubts": ["This is one patch of 1.2 nm² of one glass, whose sites differ from each other and from other patches'. Its top has tetrahedra that share an edge, which may be unusually reactive."], "binding": {"value": {"quantity": "adsorption energy, which is negative where it binds. With its sign turned it's the barrier to desorption, if none lies in the way of adsorption", "eV": {"r²SCAN+rVV10": -0.79, "HSE06-D3(BJ)": -0.86, "optB88-vdW": -0.82, "rev-vdW-DF2": -0.72, "ωB97M-V": -0.8}, "agreement": "The slab's 5 methods with dispersion agree on the sign, and span 0.14 eV, or 18% of r²SCAN+rVV10's value."}, "relaxed_poses_above_the_lowest_in_r²SCAN+rVV10_eV": "0.00, 0.00, 0.01, 0.02, 0.07, 0.11, 0.16. These are the relaxations' own energies, before any search for a lower magnetic state.", "held_by": "1 hydrogen bond between its H and the face's N", "shortest_distances_Å": {"its H to the face's N": 2.07}, "states": {"the surface alone": {"bonded_neighbours_Å": {"Si71": "N66 1.73, N103 1.73, N70 1.79, N58 1.79", "N103": "H105 1.01, H104 1.01, Si71 1.73"}, "bader_charges_e": {"Si71": 3.18, "N103": -1.53}, "gap_eV": {"r²SCAN+rVV10": 3.77, "HSE06-D3(BJ)": 4.4}, "band_edges_from_the_vacuum_eV": {"r²SCAN+rVV10": {"highest_filled": -4.53, "lowest_empty": -0.76}, "HSE06-D3(BJ)": {"highest_filled": -5.15, "lowest_empty": -0.75}}, "dipole_e_Å": 0.48}, "the free molecule": {"bonded_neighbours_Å": {"N109": "H114 1.00, C108 1.37, C110 1.37", "H114": "N109 1.00"}, "bader_charges_e": {"N109": -1.3, "H114": 0.42}, "homo_lumo_gap_eV": {"r²SCAN+rVV10": 5.07, "HSE06-D3(BJ)": 5.25}}, "the bound molecule": {"bonded_neighbours_Å": {"Si71": "N103 1.73, N66 1.74, N70 1.77, N58 1.81", "N103": "H104 1.01, H105 1.01, Si71 1.73", "N109": "H114 1.02, C110 1.36, C108 1.37", "H114": "N109 1.02"}, "bader_charges_e": {"Si71": 3.18, "N103": -1.56, "N109": -1.34, "H114": 0.49, "sum over the atoms from the gas": -0.03}, "gap_eV": {"r²SCAN+rVV10": 3.94, "HSE06-D3(BJ)": 4.66}, "dipole_e_Å": 0.1}}, "vibrations": {"method": "r²SCAN+rVV10, harmonic, with imaginary wavenumbers written as negative", "moving_atoms": "C4H7N2", "zero_point_energy_less_the_reactants_eV": 0.04, "wavenumbers_per_cm": [3598, 3498, 3339, 3250, 3245, 3228, 3213, 1565, 1552, 1497, 1459, 1413, 1311, 1183, 1173, 1098, 1066, 1033, 902, 894, 888, 874, 870, 813, 742, 709, 669, 638, 630, 614, 435, 248, 171, 112, 100, 76, 67, 59, 37]}, "positions_Å": "N58 -0.25 1.35 12.28; N66 2.22 2.70 12.57; N70 2.32 -0.04 13.32; Si71 1.28 1.40 13.25; N103 1.03 1.77 14.92; H104 0.45 1.13 15.44; H105 0.78 2.73 15.12; C106 5.88 0.41 16.46; C107 5.75 1.68 17.08; C108 4.50 2.16 16.73; N109 3.89 1.24 15.93; C110 4.72 0.16 15.76; H111 6.73 -0.26 16.54; H112 6.47 2.18 17.71; H113 4.00 3.08 17.00; H114 2.95 1.33 15.54; H115 4.41 -0.68 15.16"}, "reactions": [{"sort": "scission of its N–H bond", "equation": "pyrrole → NC₄H₄* + H*, by N–H scission, opening one of the face's Si–N bonds", "outcome": "All the structures that it had calculated, on any proposed path, were then linked to their near neighbours. The top that is given is the highest structure on the lowest such chain from the whole molecule to a product of this sort, perhaps at another site. That product is the one given on the surface. Any doubts or notes on a saddle or a path are the first search's.", "doubts": ["Its top is the highest structure on the lowest way through all that DFT's search calculated, and may be no true saddle.", "Where a top has no imaginary vibration, its softest one is taken as the reaction's.", "Some of these results are doubtful; see the notes after them."], "values": [{"quantity": "barrier, from the bound molecule to the approximate top", "eV": {"r²SCAN+rVV10": 1.15, "HSE06-D3(BJ)": 1.16, "optB88-vdW": 1.16, "rev-vdW-DF2": 1.14, "ωB97M-V": 1.11}, "agreement": "The slab's 5 methods with dispersion span 0.05 eV, or 4% of r²SCAN+rVV10's value."}, {"quantity": "energy of the approximate top, from the reactants apart", "eV": {"r²SCAN+rVV10": 0.35, "HSE06-D3(BJ)": 0.3, "optB88-vdW": 0.34, "rev-vdW-DF2": 0.42, "ωB97M-V": 0.31}, "agreement": "The slab's 5 methods with dispersion agree on the sign, and span 0.12 eV, or 34% of r²SCAN+rVV10's value."}, {"quantity": "reaction energy with all the products on the surface, from the reactants apart", "eV": {"r²SCAN+rVV10": -0.69, "HSE06-D3(BJ)": -0.7, "optB88-vdW": -0.73, "rev-vdW-DF2": -0.58, "ωB97M-V": -0.72}, "agreement": "The slab's 5 methods with dispersion agree on the sign, and span 0.15 eV, or 22% of r²SCAN+rVV10's value."}], "states": [{"state": "the approximate top", "lengths_Å": {"H114–N72": 1.02, "N109–Si59": 2.72, "N109–H114": 2.75, "N72–Si59": 1.87}, "bonded_neighbours_Å": {"Si59": "N55 1.70, N49 1.71, N50 1.76, N72 1.87, Si69 2.55", "N72": "H90 1.02, H114 1.02, Si69 1.83, Si59 1.87", "N109": "C108 1.37, C110 1.37", "H114": "N72 1.02"}, "bader_charges_e": {"Si59": 3.17, "N72": -1.68, "N109": -1.31, "H114": 0.43}, "gap_eV": {"r²SCAN+rVV10": 3.2, "HSE06-D3(BJ)": 3.77}, "dipole_e_Å": -0.19}, {"state": "the products together on the surface", "bonded_neighbours_Å": {"Si59": "N55 1.69, N50 1.70, N49 1.72, N109 1.80", "N72": "H90 1.01, H114 1.01, Si69 1.70", "N109": "C108 1.38, C110 1.38, Si59 1.80", "H114": "N72 1.01"}, "bader_charges_e": {"Si59": 3.21, "N72": -1.55, "N109": -1.61, "H114": 0.39}, "gap_eV": {"r²SCAN+rVV10": 4.03, "HSE06-D3(BJ)": 4.7}, "dipole_e_Å": 0.21}], "positions_Å": {"the approximate top": "N49 11.12 7.05 11.83; N50 11.63 9.69 11.64; N55 8.94 8.87 12.36; Si59 10.60 8.54 12.49; Si69 12.99 9.43 12.65; N72 11.79 8.83 13.90; H90 11.90 8.01 14.49; C106 8.76 8.27 16.80; C107 8.81 6.86 16.84; C108 9.39 6.47 15.64; N109 9.68 7.54 14.84; C110 9.31 8.64 15.57; H111 8.38 8.94 17.56; H112 8.49 6.22 17.64; H113 9.58 5.46 15.30; H114 11.49 9.59 14.51; H115 9.41 9.64 15.17", "the products together on the surface": "N49 11.11 7.06 11.87; N50 11.62 9.68 12.16; N55 8.85 8.82 12.23; Si59 10.48 8.49 12.57; Si69 13.09 9.31 13.06; N72 13.14 8.62 14.61; H90 13.01 7.62 14.70; C106 9.86 9.11 16.42; C107 9.84 7.69 16.46; C108 10.11 7.26 15.18; N109 10.31 8.34 14.36; C110 10.15 9.48 15.13; H111 9.71 9.78 17.25; H112 9.64 7.06 17.31; H113 10.12 6.26 14.78; H114 12.71 9.09 15.39; H115 10.30 10.46 14.70"}, "notes_on_the_results": {"doubts": ["Its top has no imaginary vibration among the atoms that were moved, so it's very flat, or needs more of the face to move."]}}, {"sort": "condensation of its N–H with the face's N–H group", "equation": "NH₂* + pyrrole → NC₄H₄* + NH₃", "reacting_bonds": {"where_the_path's_search_began": "in place of an NH₂ bonded to one Si", "bonds_to_form": ["H114–N97", "Si63–N109"], "bonds_to_break": ["N109–H114"], "bonds_free_to_break_or_stay": ["Si63–N97"]}, "outcome": "Two saddles were found on the path.", "clusters": "A value “on a cluster” is the slab's in ωB97M-V, plus the named method's less ωB97M-V's on C4H13N5Si, which is cut from each structure around the reacting atoms, with H on its 6 cut bonds. A gas is its own cluster. Those runs are the DFT code's, all-electron and scalar-relativistic, with the functionals in x2c-TZVPPall with added diffuse functions, and with no counterpoise correction. CCSD(T) is on restricted Hartree–Fock orbitals, with a frozen core and frozen natural orbitals, in x2c-TZVPPall, and MP2 adds the step to x2c-QZVPPall with diffuse functions, without extrapolating. Whatever the cluster leaves out, such as most of a molecule's binding by dispersion, stays the hybrid's. As a test of the cut, the change from r²SCAN+rVV10 to ωB97M-V in the barrier differs by 0.05 eV between cluster and slab, or 3% of that value.", "values": [{"quantity": "barrier, from the bound molecule to the highest saddle", "eV": {"r²SCAN+rVV10": 1.63, "HSE06-D3(BJ)": 1.65, "optB88-vdW": 1.56, "rev-vdW-DF2": 1.57, "ωB97M-V": 1.6}, "agreement": "The slab's 5 methods with dispersion span 0.09 eV, or 6% of r²SCAN+rVV10's value."}, {"quantity": "energy of the highest saddle, from the reactants apart", "eV": {"r²SCAN+rVV10": 0.83, "CCSD(T) on a cluster": 0.81, "HSE06-D3(BJ)": 0.79, "optB88-vdW": 0.75, "rev-vdW-DF2": 0.85, "ωB97M-V": 0.8}, "agreement": "The slab's 5 methods with dispersion agree on the sign, and span 0.10 eV, or 12% of r²SCAN+rVV10's value."}, {"quantity": "reaction energy with all the products on the surface, from the reactants apart", "eV": {"r²SCAN+rVV10": -0.55, "CCSD(T) on a cluster": -0.66, "HSE06-D3(BJ)": -0.62, "optB88-vdW": -0.63, "rev-vdW-DF2": -0.5, "ωB97M-V": -0.6}, "agreement": "The slab's 5 methods with dispersion agree on the sign, and span 0.13 eV, or 24% of r²SCAN+rVV10's value."}, {"quantity": "reaction energy with the by-product in the gas, from the reactants apart", "eV": {"r²SCAN+rVV10": -0.33, "CCSD(T) on a cluster": -0.45, "HSE06-D3(BJ)": -0.42, "optB88-vdW": -0.4, "rev-vdW-DF2": -0.32, "ωB97M-V": -0.4}, "agreement": "The slab's 5 methods with dispersion agree on the sign, and span 0.10 eV, or 30% of r²SCAN+rVV10's value."}, {"quantity": "desorption energy of the by-product, which includes the surface's relaxation afterwards, with no barrier searched for", "eV": {"r²SCAN+rVV10": 0.22, "CCSD(T) on a cluster": 0.21, "HSE06-D3(BJ)": 0.2, "optB88-vdW": 0.22, "rev-vdW-DF2": 0.18, "ωB97M-V": 0.21}, "agreement": "The slab's 5 methods with dispersion agree on the sign, and span 0.04 eV, or 18% of r²SCAN+rVV10's value."}], "states": [{"state": "saddle 2", "is": "a saddle", "energy_eV": 0.83, "lengths_Å": {"H114–N97": 1.01, "Si63–N109": 1.9, "N109–H114": 2.67, "Si63–N97": 2.48}, "angles_deg": {"N109–H114–N97": 73, "Si63–N97–H114": 103, "H114–N109–Si63": 76, "N97–Si63–N109": 70}, "imaginary_wavenumber_per_cm": 154, "bonded_neighbours_Å": {"Si63": "N66 1.75, N45 1.79, N53 1.82, N109 1.90", "N97": "H114 1.01, H98 1.01, H99 1.01", "N109": "C110 1.37, C108 1.38, Si63 1.90", "H114": "N97 1.01"}, "bader_charges_e": {"Si63": 3.12, "N97": -1.13, "N109": -1.53, "H114": 0.38}, "gap_eV": {"r²SCAN+rVV10": 3.71, "HSE06-D3(BJ)": 4.48}, "dipole_e_Å": 0.33}, {"state": "the path's end", "is": "a minimum", "energy_eV": -0.55, "lengths_Å": {"H114–N97": 1.02, "Si63–N109": 1.79, "N109–H114": 3.54, "Si63–N97": 5.55}, "bonded_neighbours_Å": {"Si63": "N53 1.73, N66 1.74, N45 1.76, N109 1.79", "N97": "H98 1.01, H99 1.01, H114 1.02", "N109": "C110 1.37, C108 1.38, Si63 1.79", "H114": "N97 1.02"}, "bader_charges_e": {"Si63": 3.2, "N97": -1.07, "N109": -1.6, "H114": 0.37}, "gap_eV": {"r²SCAN+rVV10": 3.88, "HSE06-D3(BJ)": 4.5}, "dipole_e_Å": 0.41}, {"state": "the surface after the step", "is": "a minimum", "lengths_Å": {"Si63–N109": 1.78}, "bonded_neighbours_Å": {"Si63": "N53 1.73, N66 1.74, N45 1.76, N109 1.78", "N109": "C110 1.38, C108 1.38, Si63 1.78"}, "bader_charges_e": {"Si63": 3.2, "N109": -1.61}, "gap_eV": {"r²SCAN+rVV10": 3.93, "HSE06-D3(BJ)": 4.64}, "band_edges_from_the_vacuum_eV": {"r²SCAN+rVV10": {"highest_filled": -4.88, "lowest_empty": -0.95}, "HSE06-D3(BJ)": {"highest_filled": -5.51, "lowest_empty": -0.87}}, "dipole_e_Å": 0.24}]}], "rates": {"about": "Rates are by transition-state theory, from each named method's energies on r²SCAN+rVV10's structures, with a value for each temperature. The spread is the range of the methods' logarithms. rev-vdW-DF2 and optB88-vdW are close kin, so their agreement shows little. Gases are ideal, with their translation, rigid rotation, symmetry number and spin. Calculated vibrations are r²SCAN+rVV10's harmonic ones, of the whole molecule and of the surface's light atoms that it engages. A small imaginary one counts as real, and any under 50 cm⁻¹ is raised to that. Estimated vibrations come from a rule of ours, which turns a gas's rigid motions into soft vibrations and is fitted to calculated ones, so their prefactors are only typical ones. On 919 calculated states, most of them outside that fit, it misses the free energy's thermal part by 12% on average (about 13-fold in a rate at 280 °C), and by far more with bulky ligands, so it's shifted to match a like calculated state where there is one. Every site is taken to cover 0.2 nm², to match the calculated one, to ignore its neighbours and to trap each molecule that strikes it while it's empty. Desorption follows from that by detailed balance. “At once” marks a constant over kT/h, about 10¹³ s⁻¹, where this theory fails and no spread is given. A reaction's rate is how fast an unreacted site is converted for good, if that were its only reaction. A product can fall back until its by-product leaves, or until a further step uses it up, which is assumed to take a second. Only the time that a site spends unreacted is counted, so a rate can exceed that step's. The rate includes the wait for a molecule, so it can't exceed the collisions, and methods that all reach that limit may still differ on the barrier. Tunnelling, other conformers and a weakly bound molecule's free gliding are left out, so the spread isn't the whole error. These are single steps on an ideal face, and not rates of growth.", "celsius": [150, 250, 350, 450], "gas_pressure_Pa": 10, "log10_collisions_with_a_site_per_second": [4.5, 4.4, 4.4, 4.4], "the_whole_molecule": {"vibrations": "calculated", "entropy_of_adsorption_J_per_mol_K_at_250_C_and_1_bar": -152, "desorption": {"log10_prefactor_per_second_at_250_C": 16.2, "arrhenius_activation_energy_eV_at_250_C": {"r²SCAN+rVV10": 0.69, "rev-vdW-DF2": 0.61, "optB88-vdW": 0.71, "HSE06-D3(BJ)": 0.75, "ωB97M-V": 0.7}, "log10_rate_constant_per_second": {"r²SCAN+rVV10": [8.0, 9.6, 10.6, 11.3], "rev-vdW-DF2": [8.8, 10.3, 11.2, 11.9], "optB88-vdW": [7.7, 9.3, 10.4, 11.2], "HSE06-D3(BJ)": [7.2, 8.9, 10.1, 10.9], "ωB97M-V": [7.9, 9.5, 10.5, 11.3], "spread": [1.6, 1.4, 1.1, 1.0]}}, "log10_share_of_sites_taken_if_it_did_not_react": {"r²SCAN+rVV10": [-3.5, -5.1, -6.2, -7.0], "rev-vdW-DF2": [-4.3, -5.8, -6.8, -7.5], "optB88-vdW": [-3.2, -4.9, -6.0, -6.8], "HSE06-D3(BJ)": [-2.7, -4.5, -5.7, -6.5], "ωB97M-V": [-3.4, -5.0, -6.1, -6.9], "spread": [1.6, 1.3, 1.1, 1.0]}}, "reactions": [{"equation": "pyrrole → NC₄H₄* + H*, by N–H scission, opening one of the face's Si–N bonds", "note": "An approximate top stands in for its transition state, so its rate is rough. By r²SCAN+rVV10 at 250 °C its product mostly falls back, so its rate rests on the assumed further step, and would be higher if that is quicker.", "vibrations": "calculated", "over_its_transition_state_from_the_bound_molecule": {"arrhenius_activation_energy_eV_at_250_C": {"r²SCAN+rVV10": 1.14, "rev-vdW-DF2": 1.13, "optB88-vdW": 1.15, "HSE06-D3(BJ)": 1.15, "ωB97M-V": 1.1}, "log10_rate_constant_per_second": {"rev-vdW-DF2": [-1.8, 2.5], "optB88-vdW": [-2.1, 0.5, 2.3, 3.6], "HSE06-D3(BJ)": [-2.1, 0.5, 2.3, 3.6], "ωB97M-V": [-1.5, 1.0, 2.7, 3.9]}}, "log10_reverse_rate_constant_per_second": {"r²SCAN+rVV10": [0.1, 2.5, 4.0, 5.2], "rev-vdW-DF2": [0.7, 2.9, 4.4, 5.5], "optB88-vdW": [-0.2, 2.2, 3.8, 5.0], "HSE06-D3(BJ)": [0.6, 2.8, 4.4, 5.5], "ωB97M-V": [0.3, 2.6, 4.2, 5.3], "spread": [0.9, 0.7, 0.6, 0.5]}, "log10_rate_of_first_reaching_its_product_per_site_per_second": {"r²SCAN+rVV10": [-5.4, -4.4, -3.8, -3.3], "rev-vdW-DF2": [-6.2, -5.1, -4.3, -3.7], "optB88-vdW": [-5.3, -4.3, -3.7, -3.2], "HSE06-D3(BJ)": [-4.8, -4.0, -3.4, -2.9], "ωB97M-V": [-4.9, -4.1, -3.5, -3.0], "spread": [1.4, 1.1, 0.9, 0.8]}, "log10_rate_per_site_per_second_if_it_were_the_only_reaction": {"r²SCAN+rVV10": [-5.8, -6.9, -7.8, -8.5], "rev-vdW-DF2": [-6.9, -8.0, -8.7, -9.3], "optB88-vdW": [-5.5, -6.5, -7.5, -8.2], "HSE06-D3(BJ)": [-5.5, -6.8, -7.8, -8.4], "ωB97M-V": [-5.4, -6.7, -7.6, -8.3], "spread": [1.5, 1.5, 1.2, 1.1]}}, {"equation": "NH₂* + pyrrole → NC₄H₄* + NH₃", "vibrations": "calculated and estimated", "over_its_transition_state_from_the_bound_molecule": {"arrhenius_activation_energy_eV_at_250_C": {"r²SCAN+rVV10": 1.65, "rev-vdW-DF2": 1.59, "optB88-vdW": 1.58, "HSE06-D3(BJ)": 1.67, "ωB97M-V": 1.62}, "log10_rate_constant_per_second": {"r²SCAN+rVV10": [-8.0, -4.3, -1.7, 0.1], "rev-vdW-DF2": [-7.4, -3.8, -1.3, 0.5], "optB88-vdW": [-7.3, -1.2, 0.5], "HSE06-D3(BJ)": [-8.4, -4.5, -2.0, -0.1], "ωB97M-V": [-7.8, -4.1, -1.6, 0.2]}}, "log10_reverse_rate_constant_per_second": {"r²SCAN+rVV10": [-3.8, -0.6, 1.6, 3.3], "rev-vdW-DF2": [-3.4, -0.3, 1.9, 3.5], "optB88-vdW": [-3.7, -0.5, 1.7, 3.3], "HSE06-D3(BJ)": [-4.2, -0.9, 1.4, 3.1], "ωB97M-V": [-4.1, -0.8, 1.5, 3.1], "spread": [0.8, 0.6, 0.5, 0.4]}, "desorption_of_its_by_product": "at once", "log10_chance_that_a_colliding_molecule_reacts_before_it_leaves": {"r²SCAN+rVV10": [-16.0, -13.8, -12.3, -11.2], "rev-vdW-DF2": [-16.2, -14.0, -12.5, -11.4], "optB88-vdW": [-15.0, -13.0, -11.7, -10.7], "HSE06-D3(BJ)": [-15.6, -13.5, -12.0, -11.0], "ωB97M-V": [-15.7, -13.6, -12.1, -11.0], "spread": [1.2, 1.0, 0.8, 0.7]}, "log10_rate_per_site_per_second_if_it_were_the_only_reaction": {"r²SCAN+rVV10": [-11.5, -9.4, -7.9, -6.9], "rev-vdW-DF2": [-11.7, -9.6, -8.1, -7.0], "optB88-vdW": [-10.5, -8.6, -7.2, -6.3], "HSE06-D3(BJ)": [-11.1, -9.0, -7.6, -6.6], "ωB97M-V": [-11.2, -9.1, -7.7, -6.7], "spread": [1.2, 1.0, 0.9, 0.7]}}]}, "run_times": ["placing of the adsorbate's starts, by geometry alone: 3 s on 4 vCPUs (Intel Xeon).", "relaxations with a learned potential, and not DFT, 2 runs (115 atoms): 1 to 35 s each on one shared H100.", "anneals by molecular dynamics, and relaxations with a learned potential, and not DFT, 3 runs (111 to 115 atoms): 22 to 76 s each on one shared H100.", "search for poses with the learned potential PET-MAD-S 1.6.0 and D3 (115 atoms): 2,095 s on 16 vCPUs (AMD EPYC).", "r²SCAN+rVV10 relaxation, with the learned potential PET-MAD choosing the steps, 15 runs (105 to 115 atoms): 28 to 125 s each on 16 vCPUs (AMD EPYC, Intel Xeon).", "r²SCAN+rVV10 single point, with a search for lower electronic states, 20 runs (105 to 115 atoms): 36 to 63 s each on 16 vCPUs (AMD EPYC, Intel Xeon).", "r²SCAN+rVV10 relaxation of a molecule in the DFT code, with the learned potential PET-MAD choosing the steps, 2 runs (4 to 10 atoms): 22 to 25 s each on 8 vCPUs (AMD EPYC, Intel Xeon).", "r²SCAN+rVV10 single point of a molecule in the DFT code, with a search for lower electronic states, 2 runs (4 to 10 atoms): 21 s each on 8 vCPUs (AMD EPYC).", "search for the step's paths with the learned potential PET-MAD and D3(BJ), 2 runs (115 atoms): 5,409 to 6,776 s each on 16 vCPUs (AMD EPYC).", "first guesses at the step's saddles with the learned potential PET-MAD and D3(BJ), 2 runs (115 atoms): 361 to 463 s each on 16 vCPUs (AMD EPYC).", "searches for saddles and their ends with a learned potential, and not DFT, 6 runs (115 atoms): 31 to 367 s each on one shared H100.", "turning groups about their bonds, with no energies, 2 runs: 2 s each on 4 vCPUs (AMD EPYC).", "checks of the proposed structures with the learned potential PET-MAD and D3(BJ), 2 runs (115 atoms): 192 to 278 s each on 8 vCPUs (Intel Xeon).", "r²SCAN+rVV10 search for saddles and their ends in the DFT code, with the learned potential PET-MAD choosing the steps, 3 runs (115 atoms): 844 to 4,422 s each on 16 vCPUs (AMD EPYC).", "rev-vdW-DF2 single point, with a search for lower electronic states, 5 runs (105 to 115 atoms): 24 to 47 s each on 16 vCPUs (AMD EPYC).", "optB88-vdW single point, with a search for lower electronic states, 5 runs (105 to 115 atoms): 23 to 47 s each on 16 vCPUs (AMD EPYC).", "HSE06-D3(BJ) single point, with a search for lower electronic states, 2 runs (105 to 115 atoms): 13 to 14 s each on one H200.", "ωB97M-V single point, with a search for lower electronic states, 2 runs (115 atoms): 25 to 27 s each on one H100.", "rev-vdW-DF2 single point of a molecule in the DFT code, with a search for lower electronic states, 2 runs (4 to 10 atoms): 17 to 21 s each on 8 vCPUs (AMD EPYC).", "optB88-vdW single point of a molecule in the DFT code, with a search for lower electronic states, 2 runs (4 to 10 atoms): 18 to 20 s each on 8 vCPUs (AMD EPYC).", "HSE06-D3(BJ) single point of a molecule in the DFT code, with a search for lower electronic states, 2 runs (4 to 10 atoms): 17 to 35 s each on 8 vCPUs (AMD EPYC).", "ωB97M-V single point of a molecule in the DFT code, with a search for lower electronic states, 2 runs (4 to 10 atoms): 55 to 117 s each on 8 vCPUs (AMD EPYC, Intel Xeon).", "ωB97M-V single point, with a search for lower electronic states (105 atoms): 25 s on one H200.", "rev-vdW-DF2 single points on 4 structures in the DFT code, with a search for lower electronic states (115 atoms): 175 s on 16 vCPUs (AMD EPYC).", "optB88-vdW single points on 4 structures in the DFT code, with a search for lower electronic states (115 atoms): 217 s on 16 vCPUs (Intel Xeon).", "HSE06-D3(BJ) single points on 4 structures in the DFT code, with a search for lower electronic states (115 atoms): 50 s on one H200.", "ωB97M-V single points on 4 structures in the DFT code, with a search for lower electronic states (115 atoms): 96 s on one H100.", "rev-vdW-DF2 single points on 5 structures in the DFT code, with a search for lower electronic states (115 atoms): 191 s on 16 vCPUs (AMD EPYC).", "optB88-vdW single points on 5 structures in the DFT code, with a search for lower electronic states (115 atoms): 197 s on 16 vCPUs (AMD EPYC).", "HSE06-D3(BJ) single points on 5 structures in the DFT code, with a search for lower electronic states (115 atoms): 57 s on one H200.", "ωB97M-V single points on 5 structures in the DFT code, with a search for lower electronic states (115 atoms): 119 s on one H100.", "r²SCAN+rVV10 force constants by finite differences in the DFT code, 12 runs (105 to 115 atoms): 76 to 935 s each on 16 vCPUs (AMD EPYC, Intel Xeon).", "r²SCAN+rVV10 force constants by finite differences in the DFT code (10 atoms): 283 s on 8 vCPUs (AMD EPYC).", "HSE06-D3(BJ) single point, with a search for lower electronic states (115 atoms): 18 s on one H100.", "single points of a molecule or a capped cluster in HSE06-D3(BJ), ωB97M-V, r²SCAN+rVV10, in a triple-zeta basis, in the DFT code, 8 runs (4 to 23 atoms): 6 to 30 s each on 8 vCPUs (AMD EPYC, Intel Xeon).", "CCSD(T) of a molecule or a capped cluster in a triple-zeta basis, with MP2 in a quadruple-zeta one, in the DFT code, 3 runs (4 to 13 atoms): 7 to 62 s each on 8 vCPUs (AMD EPYC, Intel Xeon).", "CCSD(T) of a molecule or a capped cluster in a triple-zeta basis, with MP2 in a quadruple-zeta one, in the DFT code, 4 runs (23 atoms): 71 to 159 s each on 32 vCPUs (AMD EPYC, Intel Xeon).", "CCSD(T) of a molecule or a capped cluster in a triple-zeta basis, with MP2 in a quadruple-zeta one, in the DFT code (19 atoms): 68 s on 16 vCPUs (AMD EPYC).", "HSE06-D3(BJ) single point, with a search for lower electronic states, 2 runs (115 atoms): 160 to 201 s each on 16 vCPUs (Intel Xeon).", "ωB97M-V single point, with a search for lower electronic states, 2 runs (115 atoms): 319 to 494 s each on 16 vCPUs (AMD EPYC, Intel Xeon)."]}